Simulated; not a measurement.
{"formula": "Sc4AsTe3", "space_group": "Cmmm", "property": "relaxed structure and formation energy", "method": {"name": "r²SCAN", "program": "dft", "known_error": "On compounds other than oxides and halides in our tests, it missed measured formation enthalpies by 0.06 eV per atom and volumes by 1.6% on average. Its competing phases and elements may have used any of our builds. Put on one zero, their energies agreed within 0.13 meV per atom in nine of ten, but about one magnetic run in fifty ended in another state."}, "notes": ["A learned potential took the relaxation's first steps, and DFT finished it. No distortion of lower symmetry was looked for, except any that an order of spins or orbitals brings, so the crystal may be unstable against one.", "The values with spin–orbit coupling rest on a further run, with no atom moved. All the others leave it out.", "The hull is built from a list of measured and predicted phases of these elements, in the same method. Most of those were relaxed by a learned potential and then loosely by DFT, which in a few left the potential's cell as it was.", "In our tests the cohesive energies of 22 transition metals missed by 0.4 eV per atom on average, and a compound carries its elements' errors in proportion.", "The states at the Fermi level are averaged over about 0.1 eV.", "A label such as Sc1 counts that element's sites, in the structure's order.", "The formation energy is relative to hcp Sc (ferromagnetic in r²SCAN, unlike the real metal; the moments lower that metal by about 40 meV per Sc atom), black As (not its usual form) and trigonal Te.", "Our list of phases has no other structure of this formula, so none was compared."], "structure": {"cell": {"a": 8.269, "b": 11.612, "c": 4.052}, "sites": [["Sc", "4g", 0.2818, 0, 0], ["Sc", "4j", 0, 0.2705, 0.5], ["As", "2c", 0.5, 0, 0.5], ["Te", "2d", 0, 0, 0.5], ["Te", "4e", 0.25, 0.25, 0]], "relaxed_in": "r²SCAN", "before_relaxation": {"source": "a calculated one from the Alexandria database", "space_group": "Cmmm", "cell": {"a": 8.278, "b": 11.616, "c": 4.062}, "sites": [["Sc", "4g", 0.2814, 0, 0], ["Sc", "4j", 0, 0.2701, 0.5], ["As", "2c", 0.5, 0, 0.5], ["Te", "2d", 0, 0, 0.5], ["Te", "4e", 0.25, 0.25, 0]]}}, "values": {"formation_energy_eV_per_atom": -1.395, "energy_above_hull_meV_per_atom": 49, "cohesive_energy_eV_per_atom": 4.62, "band_gap_eV": 0.0, "states_at_fermi_level_per_eV_per_atom": 0.54, "unenhanced_sommerfeld_coefficient_mJ_per_K2_per_mol_of_atoms": 1.28, "density_g_per_cm3": 5.44, "volume_Å3_per_atom": 24.32, "magnetic_order": "none", "formation_energy_with_spin_orbit_eV_per_atom": -1.388, "band_gap_with_spin_orbit_eV": 0.0, "states_at_fermi_level_with_spin_orbit_per_eV_per_atom": 0.54, "dimensions_of_bonding": 3, "is_polar": false, "nearest_neighbours_Å": {"Sc–As": 2.66, "Sc–Te": 2.9}, "neighbours": {"Sc1": "2 As at 2.71 Å, 4 Te (2 at 2.91 and 2 at 3.09 Å) and 1 Sc at 3.61 Å [ScAs₂Te₄ octahedron, angles 82 to 97°]", "Sc2": "1 As at 2.66 Å and 5 Te (4 at 2.90 and 1 at 3.14 Å) [ScAsTe₅ octahedron, angles 85 to 95°]", "As": "6 Sc (2 at 2.66 and 4 at 2.71 Å)", "Te1": "6 Sc (4 at 3.09 and 2 at 3.14 Å)", "Te2": "6 Sc (4 at 2.90 and 2 at 2.91 Å)"}, "lowest_mixture_of_other_formulas": [{"formula": "ScTe", "space_group": "P6_3/mmc", "share_of_atoms": 0.5, "formation_energy_eV_per_atom": -1.342, "structure_is_from": "the Materials Project"}, {"formula": "Sc2AsTe", "space_group": "P6_3/mmc", "share_of_atoms": 0.5, "formation_energy_eV_per_atom": -1.547, "structure_is_by_analogy": true}], "energy_above_that_mixture_meV_per_atom": 49}, "notes_on_the_results": {"notes": ["Through its 2 As and 4 Te, Sc1 shares edges with 12 Sc, and corners with 6 Sc (Sc–As/Te–Sc 180°). Through its 1 As and 5 Te, Sc2 shares edges with 12 Sc, and corners with 6 Sc (Sc–As/Te–Sc 180°).", "The relaxed crystal is itself among the listed phases, one from Alexandria.", "No lower state came from starting with parallel or opposed spins."]}, "run_times": {"relaxation_and_ground_state": ["The learned potential PET-MAD, first guess at the structure, which DFT may not use (8 atoms): 12 s on 4 vCPUs (AMD EPYC).", "r²SCAN single point, 9 runs (8 atoms): from 11 s (180 k-points, light settings) to 30 s (180 k-points, spin-polarised, light settings) on 4 vCPUs (AMD EPYC), summing to 2.5 min.", "r²SCAN single point, 3 runs (16 atoms, 108 k-points, spin-polarised, light settings): 7 to 23 s each on 16 vCPUs, summing to 40 s.", "r²SCAN relaxation, 2 runs (8 atoms): 6 s (224 k-points, 4 steps) and 11 s (432 k-points, 3 steps) on 16 vCPUs.", "r²SCAN single point with band energies (8 atoms, 240 k-points, bands at 185 k-points): 10 s on 16 vCPUs (AMD EPYC).", "r²SCAN single point with density of states (8 atoms, 96 k-points, 768-point k-mesh for the density of states): 16 s on 4 vCPUs (AMD EPYC).", "r²SCAN+SOC single point with density of states (8 atoms, 96 k-points, 768-point k-mesh for the density of states): 16 s on 16 vCPUs (AMD EPYC).", "Together these used 34 vCPU-minutes."]}}